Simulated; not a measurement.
{"formula": "Sn2O3", "space_group": "R-3", "property": "self-trapping of a carrier as a small polaron", "of": {"carrier": "hole"}, "method": {"name": "r²SCAN+rVV10 supercell at one k-point, searched from several distortions in PBEsol, with the carrier's self-interaction avoided by taking its energy from an orbital of the distorted, neutral cell and its forces from a run with a twentieth of it, and corrected for the cell's size", "program": "VASP 6.6.1, with our DFT code for the permittivities, and pydefect 0.10.1 for the correction", "known_error": "In 34 cases in oxides and halides, of which only three were free holes, it agreed with measurement on whether a carrier traps itself."}, "notes": ["A starting distortion around a single atom was calculated for Sn and O.", "The values leave out spin–orbit coupling.", "The remaining notes are on the crystal's structure and ground state.", "The gap in r²SCAN+rVV10 is typically 20 to 30% too narrow, by our tests."], "caution": "The crystal's structure or ground state is in some doubt; see the notes after the results.", "structure": {"cell": {"a": 5.314, "c": 20.602}, "sites": [["Sn", "6c", 0, 0, 0.1072], ["Sn", "6c", 0, 0, 0.3331], ["O", "18f", 0.0009, 0.3472, 0.0541]], "relaxed_in": "r²SCAN+rVV10", "starting_structure": "a calculated one from the Open Quantum Materials Database"}, "values": {"trapping_energy_eV": 0.0}, "ground_state": {"method": "r²SCAN+rVV10", "program": "our DFT code", "energy_above_hull_meV_per_atom": 85, "magnetic_order": "none"}, "notes_on_the_results": {"notes": ["The supercell has 60 atoms, and its images lie 10.6 Å apart. In that cell, at one mean-value k-point, away from Γ, VASP relaxed three starting distortions with PBEsol, and then with r²SCAN+rVV10 the lowest that stayed localised and the likeliest that didn't. In r²SCAN+rVV10, at that k-point, the undistorted cell's highest filled orbital is 62% on Sn and 38% on O, counting only what lies within spheres about the atoms. The hole's level is the energy of the highest filled orbital of the distorted, neutral cell.", "A localised hole is only metastable, and costs 0.03 eV more than a free one at the valence-band top. So the trapping energy is given as 0, though that cost is within this method's error. Its level lies 0.57 eV above that edge, and the distortion costs 0.60 eV.", "39% of its orbital is on one Sn, with 23% in all on three O and 6% on another Sn nearby. The first Sn's 3 bonds to O, of 2.15 Å, shorten by 0.10 Å. The Sn moves 0.22 Å relative to those neighbours.", "These energies already include pydefect's correction for the cell's small size, mostly for the ions' polarisation beyond it. It lowers the hole's energy by 0.23 eV and deepens its level by 0.46 eV, but those parts depend on the supercell, and only the totals belong to the crystal. The correction uses a high-frequency permittivity of 4.1 to 4.5 by axis, and a static permittivity of 7.6 to 10.1 by axis.", "The remaining notes are on the crystal's structure and ground state.", "Only estimates put some other structures of this formula higher, so one may still be lower. They rest partly on a stored DFT result in our DFT code's r²SCAN, shifted by a fit to the scale of our DFT code's r²SCAN+rVV10, and partly on a structure that a learned potential relaxed, and DFT didn't."]}, "run_times": {"this_property": ["Our DFT code, r²SCAN single point, 2 runs (10 atoms): 5 s (81 k-points) and 8 s (245 k-points) on 4 vCPUs (Intel Xeon).", "Our DFT code, r²SCAN single point with band energies, 3 runs (10 atoms, 81 k-points): from 7 s (bands at 33 k-points) to 9 s (bands at 69 k-points) on 4 vCPUs (AMD EPYC), summing to 23 s.", "Our DFT code, r²SCAN DFPT Γ-point phonons, permittivity and Born charges with their ground state (10 atoms, 81 k-points, further k-points of its own for the field's response): 35 s on 4 vCPUs (Intel Xeon 6975P-C).", "pydefect, finite-size charge corrections, 4 runs: 2 to 5 s each on 4 vCPUs (AMD EPYC), summing to 14 s."]}}